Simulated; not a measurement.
{"formula": "Ca8Sb4H2O", "space_group": "I4/mmm", "property": "orbital make-up of the electronic states", "method": {"name": "r²SCAN, with Löwdin's projections of the states", "program": "our DFT code", "known_error": "In our tests on 61 crystals, our DFT code and VASP agreed within 0.05 eV on a centre and 1 point on a share nine times in ten, but another choice of orbitals often changes a share by 10 to 60% of itself, and typically moves a centre by 0.1 eV, or by 0.3 for an early metal's d and 0.7 for a metal's p."}, "notes": ["Our DFT code projects the states on free atoms' orbitals, made orthogonal by Löwdin's method, and our own script averages over energy, so counts and shares are approximate.", "A shell's centre is the mean energy of the middle 80% of its filled states, over all its element's atoms, and its marks are the means around their 10% and 90% points. Its count includes its share of the bonds, so a formally empty shell has one too.", "What a shell has below the lowest energy that is counted, as in the 2s bands of N, O and F, is left out, so its count can be short.", "Energies are from the valence-band top, and states are counted down to −12 eV, or −17 for Sb 5s. A shell may have gaps between its marks, so its centre is a mean and needn't be a level. Weight in a distant band can pull a mark far out, and the centre too.", "The shares of the highest filled and the lowest empty state are means over any states that are degenerate with them. Those within 0.3 eV can differ, since a flatter band nearby can outweigh that state.", "The rest of the states lies in shells that aren't named, such as most elements' outer s, or in no orbital, as between the atoms. Most metals' empty p shells aren't projected on, so their neighbours' counts and shares take in part of that weight.", "The empty d shell of Ca is projected on for the shares, and not for the counts.", "The d shell of Ca is wide enough to take in part of the neighbours' states, so its weight in the filled states can be too high.", "These states are calculated without spin–orbit coupling, which would split Sb 5p.", "The remaining notes are on the crystal's structure and ground state.", "With spin–orbit coupling a gap in r²SCAN is usually too narrow, so it needn't be nearer the real one than the gap without."], "caution": "The crystal's structure or ground state is in some doubt; see the notes after the results.", "structure": {"cell": {"a": 4.64, "c": 33.672}, "sites": [["Ca", "4c", 0, 0.5, 0], ["Ca", "4d", 0, 0.5, 0.25], ["Ca", "4e", 0, 0, 0.0818], ["Ca", "4e", 0, 0, 0.339], ["Sb", "4e", 0, 0, 0.1785], ["Sb", "4e", 0, 0, 0.4325], ["O", "2a", 0, 0, 0], ["H", "4e", 0, 0, 0.2716]], "relaxed_in": "r²SCAN", "starting_structure": "a calculated one, made by putting other elements into a structure from the Materials Project or the Crystallography Open Database and relaxing it with the learned potential PET-OMat"}, "values": {"filled_shells": {"Sb 5s": {"electrons_per_atom": 1.8, "centre_eV": -8.45, "lower_mark_eV": -8.8, "upper_mark_eV": -7.5}, "Sb 5p": {"electrons_per_atom": 5.0, "centre_eV": -1.49, "lower_mark_eV": -2.6, "upper_mark_eV": -0.7}, "O 2p": {"electrons_per_atom": 5.4, "centre_eV": -3.83, "lower_mark_eV": -4.3, "upper_mark_eV": -2.9}, "H 1s": {"electrons_per_atom": 1.7, "centre_eV": -4.27, "lower_mark_eV": -4.9, "upper_mark_eV": -1.6}}, "shares_within_0.3_eV_of_the_valence_band_top_percent": {"Sb 5p": 72, "Ca 3d": 15, "H 1s": 8, "O 2p": 2, "the rest": 3}, "shares_within_0.3_eV_of_the_conduction_band_bottom_percent": {"Ca 3d": 75, "Sb 5p": 8, "the rest": 17}, "shares_of_the_highest_filled_state_percent": {"Sb 5p": 74, "H 1s": 11, "Ca 3d": 10, "O 2p": 3, "the rest": 3}, "shares_of_the_lowest_empty_state_percent": {"Ca 3d": 74, "Sb 5p": 8, "O 2p": 1, "the rest": 17}}, "ground_state": {"method": "r²SCAN", "program": "our DFT code", "energy_above_hull_meV_per_atom": 14, "magnetic_order": "none"}, "notes_on_the_results": {"notes": ["The remaining notes are on the crystal's structure and ground state.", "Without spin–orbit coupling, a narrow gap in r²SCAN of a compound of Sb, Te, Hg or Tl can be too wide as well as too narrow."]}, "run_times": {"this_property": ["Our DFT code, r²SCAN single point with density of states, 2 runs (15 atoms, 6×6×6 k-mesh, 12×12×12 k-mesh for the density of states): 70 s each on 16 vCPUs (Intel Xeon).", "Of these, the runs added for the analysis of the shells (methods run: r²SCAN) used 19 vCPU-minutes.", "Of these, the runs added for the analysis of the band edges (methods run: r²SCAN) used 19 vCPU-minutes.", "A calculation may also rest on runs that weren't added for it."]}}